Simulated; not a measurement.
{"formula": "La4InAl3", "space_group": "R-3m", "property": "Bader charges", "method": {"name": "r²SCAN, with Bader's analysis of the density", "program": "our DFT code", "known_error": "In our tests on over 100 crystals, our DFT code's and VASP's mean charges of an element differed by 0.01 e in the median, and by about 0.3 e at most, in perchlorates, where our DFT code's match a calculation with all the electrons."}, "notes": ["Sites are numbered by element in the order of the structure's list, and are given only where an element's atoms differ by 0.05 e or more.", "A Bader charge is not an oxidation state: in a salt it's usually smaller, and in an alloy it also counts how the atoms share the space.", "Our own script averages the atoms' charges, and gives any maximum of the density on a bond between two like atoms of a non-metal or metalloid to those atoms.", "Electrons between the atoms, as in an electride, count as an atom's unless the density has a maximum there."], "values": {"mean_charges_e": {"La": 1.13, "In": -1.09, "Al": -1.14}, "charges_of_unlike_sites_e": {"Al1": -1.18, "Al2": -1.12}, "mean_basin_volumes_Å3": {"La": 25.7, "In": 33.1, "Al": 30.9}}, "structure": {"cell": {"a": 5.447, "c": 26.709}, "sites": [["La", "6c", 0, 0, 0.1276], ["La", "6c", 0, 0, 0.3777], ["In", "3a", 0, 0, 0], ["Al", "3b", 0, 0, 0.5], ["Al", "6c", 0, 0, 0.2514]], "relaxed_in": "r²SCAN", "starting_structure": "a calculated one from the Alexandria database"}, "ground_state": {"method": "r²SCAN", "program": "our DFT code", "energy_above_hull_meV_per_atom": 76, "magnetic_order": "none"}, "run_times": {"this_property": ["Our DFT code, r²SCAN single point with Bader charges (8 atoms, 500 k-points): 15 s on 4 vCPUs (AMD EPYC)."]}}